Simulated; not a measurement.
{"formula": "Cs3B6H12Se4Br", "space_group": "P6_3mc", "property": "point defect", "of": {"defect": "Si on B's site", "site": ["B", "6c", 0.4363, 0.5637, 0.6689]}, "method": {"name": "HSE06 supercell at one k-point, with the atoms held where r²SCAN left them after a search in PBEsol, and corrected for its size", "program": "VASP 6.6.1, with our DFT code for the band gap and the permittivities, and pydefect 0.10.1 for the correction"}, "notes": ["Charges from +1 to −1 were calculated, in a supercell of 104 atoms whose images lie 10.7 Å apart. There, at one mean-value k-point, away from Γ, VASP relaxed twelve defect structures with PBEsol, and then, with r²SCAN, the best at each charge that the defect held. A relaxation stops, often at its first step in the second functional, once it is predicted to gain under 4 meV more in the first or 8 meV in the second, and that gain is counted. One that runs out of steps may have up to 50 meV left. The size correction (after Kumagai and Oba) uses a static permittivity of 5.4 to 5.9 by axis. Of two sites it is on the one that is lowest at a charge of +1, by 0.05 eV in PBEsol. Its other charges were started only there, and on another site its levels may differ.", "Only the nearest neighbours are listed, so longer bonds may be left out.", "The remaining notes are on the crystal's structure and ground state.", "The gap in r²SCAN is typically 20 to 30% too narrow, by our tests."], "caution": "Some of these results are doubtful; see the notes after them.", "structure": {"cell": {"a": 10.721, "c": 8.887}, "sites": [["Cs", "6c", 0.1558, 0.8442, 0], ["B", "6c", 0.2308, 0.7692, 0.3657], ["B", "6c", 0.4363, 0.5637, 0.6689], ["H", "6c", 0.4338, 0.5662, 0.8046], ["H", "6c", 0.4963, 0.5037, 0.6174], ["H", "12d", 0.1076, 0.4044, 0.3236], ["Se", "2b", "1/3", "2/3", 0.2765], ["Se", "6c", 0.2258, 0.7742, 0.5969], ["Br", "2a", 0, 0, 0.254]], "relaxed_in": "r²SCAN", "starting_structure": "a calculated one from the Materials Project"}, "values": {"host_band_gap_eV": 5.62, "stable_charges": [1, -1], "transition_levels": [{"charges": "+1/-1", "above_valence_band_eV": 3.19, "below_conduction_band_eV": 2.43}]}, "ground_state": {"method": "r²SCAN", "program": "our DFT code", "energy_above_hull_meV_per_atom": 0, "magnetic_order": "none"}, "notes_on_the_results": {"notes": ["VASP then ran HSE06 on three of the defect's structures and on the perfect cell, with the atoms held. Those are the states that were stable in r²SCAN or might become so, and the hybrid hasn't tested any other charge. The valence-band top is the perfect cell's highest level, moved by r²SCAN's step from its k-point to the true top, and the gap of 5.6 eV is HSE06's by our DFT code.", "As the Fermi level rises through the gap, the defect's charge goes from +1 to −1. (+1/−1) lies 3.19 eV above the valence-band top and 2.43 eV below the conduction-band bottom. It takes more than one electron at once (negative U), and there the charge 0 lies 0.21 eV higher.", "Counting from the valence-band top, the study from r²SCAN's energies, in the same gap, has (+1/−1) at 3.15 eV.", "At a charge of +1, it has 2 H at 1.47 Å and 2 Se at 2.28 Å, where B had 2 H at 1.21 Å and 2 Se at 2.06 Å. At a charge of −1, it has 2 H at 1.53 Å, where B had 2 H at 1.21 Å, and lies 0.8 Å off the site, and one H atom has moved 2.2 Å off its site.", "HSE06 often makes so wide a gap too narrow, by a few tenths of an eV or, in the widest, by over 2 eV, so levels may lie further from one edge or both than is given, and one just inside the true gap may be missed."], "on_the_method": {"known_error": "Twenty donors' levels were 0.13 eV from measured ones on average, but the eight deeper than 0.1 eV were 0.3 off and the worst 1.2."}}, "run_times": {"this_property": ["Our DFT code, r²SCAN single point (52 atoms, 3×3×3 k-mesh): 54 s on 4 vCPUs (Intel Xeon).", "Our DFT code, HSE06 single point with band energies (52 atoms, 12 k-points, bands at 2 k-points): 2.2 min on 32 vCPUs (AMD EPYC).", "Our DFT code, r²SCAN single point with band energies (52 atoms, 36 k-points, bands at 4 k-points): 12 s on 16 vCPUs (AMD EPYC).", "Our DFT code, r²SCAN DFPT Γ-point phonons, permittivity and Born charges with their ground state (52 atoms, 3×3×3 k-mesh, further k-points of its own for the field's response): 4.3 min on 16 vCPUs (Intel Xeon).", "pydefect, finite-size charge corrections, 14 runs: 2 to 3 s each on 4 vCPUs, summing to 29 s.", "Its runs, timed or not, include those on the perfect crystal, and the semilocal search for the defect's structures."]}}